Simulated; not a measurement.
{"formula": "Mn3V(PO4)4", "space_group": "Pm", "property": "refractive index and optical absorption", "method": {"name": "r²SCAN+U by independent particles, moved to HSE06's gap, without excitons, local fields, phonons or spin–orbit coupling", "program": "dft", "known_error": "We have no test on magnets, and in our tests on 54 other crystals with direct gaps over 1.2 eV, it missed the refractive index measured below the gap by 3% on average."}, "notes": ["HSE06 can hold up moments and open a false gap in a compound that is really a metal, as many with one d electron or a mixed valence are.", "The onsets share the error of HSE06's gap. In our tests on 44 magnetic insulators of 3d metals, HSE06 missed the measured gap, mostly an edge of absorption, by 0.7 eV on average, and was usually too wide.", "The remaining notes are on the crystal's structure and ground state.", "In our tests on oxides, the gap in r²SCAN with a U missed measured ones by 0.5 eV on average, and was about as often too wide as too narrow.", "r²SCAN+U can choose the wrong magnetic order, or give one to a crystal that really has none."], "caution": "Some of these results are doubtful; see the notes after them.", "values": {"refractive_index_at_long_wavelengths": 1.92, "electronic_permittivity": 3.7, "refractive_index_at_589_nm": 2.29, "refractive_index_at_589_nm_by_polarisation": {"along b": 2.49, "at 23° from c": 2.04, "at 23° from a": 2.56}, "birefringence_at_long_wavelengths": 0.09, "birefringence_at_589_nm": 0.525, "abbe_number": null, "onset_of_direct_absorption_at_1_per_μm_eV": 2.0, "onset_above_band_gap_eV": 0.3, "onset_of_direct_absorption_at_10_per_μm_eV": 2.06, "direct_absorption_at_589_nm_per_μm": 20, "efficiency_of_an_ideal_solar_cell_0.5_μm_thick_by_direct_absorption_percent": 19.0}, "structure": {"cell": {"a": 4.824, "b": 5.908, "c": 9.733, "beta": 90.23}, "sites": [["Mn", "1a", 0, 0, 0], ["Mn", "1a", 0.3506, 0, 0.4952], ["Mn", "1b", 0.4955, 0.5, 0.9301], ["V", "1b", 0.877, 0.5, 0.4432], ["P", "1a", 0.5166, 0, 0.8115], ["P", "1a", 0.8235, 0, 0.3123], ["P", "1b", 0.0196, 0.5, 0.1157], ["P", "1b", 0.3149, 0.5, 0.622], ["O", "1a", 0.139, 0, 0.3344], ["O", "1a", 0.2036, 0, 0.8359], ["O", "1a", 0.5665, 0, 0.6564], ["O", "1a", 0.7728, 0, 0.1569], ["O", "1b", 0.068, 0.5, 0.2693], ["O", "1b", 0.2568, 0.5, 0.775], ["O", "1b", 0.6212, 0.5, 0.5946], ["O", "1b", 0.7061, 0.5, 0.0903], ["O", "2c", 0.1629, 0.2996, 0.5473], ["O", "2c", 0.1656, 0.2976, 0.0446], ["O", "2c", 0.6634, 0.2034, 0.8806], ["O", "2c", 0.682, 0.2048, 0.3831]], "relaxed_in": "r²SCAN+U (U = 1.7 eV on Mn and 1 eV on V)", "starting_structure": "a calculated one from the Materials Project"}, "ground_state": {"method": "r²SCAN+U", "program": "dft", "energy_above_hull_meV_per_atom": 39, "magnetic_order": "ferrimagnetic", "kind_of_order_is_decided_in_this_method": false}, "notes_on_the_results": {"notes": ["Every transition is moved up by 1.35 eV, which makes the least direct gap 1.73 eV, as in HSE06. The band gap in HSE06 is 1.70 eV, and without phonons nothing is absorbed between the two.", "The transition across r²SCAN+U's least direct gap, at Γ, is forbidden or nearly so: its Kane energy 2|p|²/m is under 0.01 eV. No transition at that point up to 3.0 eV higher has a mean Kane energy of 1 eV.", "Some polarisation reaches 1 per μm at 1.82 eV, and at 2.08 eV all of them do, a spread of 0.26 eV. The first polarisation lies along b and the last at 16° from c, 90° apart. In between, the strongest absorption falls back to 1.0 per μm, at 1.96 eV.", "Up to 9 eV, the mean ε₂, smoothed by 0.1 eV, has peaks of 2.2 at 2.1 eV, 0.78 at 3.1 eV, 1.8 at 4.2 eV and 2.4 at 7.6 eV.", "Light of 589 nm lies above the direct gap, so the index there is the real part of a complex one, which we haven't tested and which can change fast with the wavelength. The mean index doesn't rise from 656 nm to 486, where it is 2.17 and 1.66, so it has no Abbe number.", "Sunlight (AM1.5G) offers 22.5 mA/cm² above the band gap of 1.70 eV, of which a film 500 nm thick on a mirror, with no reflection at its front, absorbs 14.9. With only the radiative loss of a perfect absorber with that gap, a film's efficiency would be 19.0%. That is as uncertain as the absorption near the edge.", "The shift exceeds the gap that it corrects, so the strength of the absorption near the edge is uncertain. Where that absorption is strong, the index is uncertain too, even at long wavelengths. In a magnet one shift for all transitions is crude, and those within an ion's own shell, which colour many such crystals, are missing.", "The remaining notes are on the crystal's structure and ground state.", "The magnetic order is undecided, since the lowest states are too close to rank with confidence.", "The gap depends on the order: in r²SCAN+U and on the same k-points, another state, with opposed spins and no net moment, has a gap that is 0.12 eV wider."]}, "run_times": {"this_property": ["HSE06 single point with band energies (24 atoms, 30 k-points, bands at 7 k-points, spin-polarised): 86 s on 16 vCPUs (AMD EPYC).", "r²SCAN+U single point with independent-particle optics (24 atoms, 128 k-points, 174 bands, k·p interpolation between the k-points, spin-polarised): 2.4 min on 16 vCPUs (AMD EPYC).", "r²SCAN+U single point with independent-particle optics (24 atoms, 128 k-points, 1 k-point for the optics, 48 empty bands, spin-polarised): 99 s on 16 vCPUs (AMD EPYC).", "Together these used 87 vCPU-minutes."]}}